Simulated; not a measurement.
{"formula": "La4GaSeS2", "space_group": "P2/m", "property": "orbital make-up of the electronic states", "method": {"name": "r²SCAN+rVV10, with Löwdin's projections of the states", "program": "our DFT code", "known_error": "In our tests on 61 crystals, our DFT code and VASP agreed within 0.05 eV on a centre and 1 point on a share nine times in ten, but another choice of orbitals often changes a share by 10 to 60% of itself, and typically moves a centre by 0.1 eV, or by 0.3 for an early metal's d and 0.7 for a metal's p."}, "notes": ["Our DFT code projects the states on free atoms' orbitals, made orthogonal by Löwdin's method, and our own script averages over energy, so counts and shares are approximate.", "A shell's centre is the mean energy of the middle 80% of its filled states, over all its element's atoms, and its marks are the means around their 10% and 90% points. Its count includes its share of the bonds, so a formally empty shell has one too.", "Energies are from the Fermi level, and states are counted down to −12 eV, or −17 for La 5d, Ga 4s, Ga 4p, Se 4p and S 3p. A shell may have gaps between its marks, so its centre is a mean and needn't be a level. Weight in a distant band can pull a mark far out, and the centre too.", "Densities of states are of both spins, and are converged to about 5%, except beside narrow peaks and in dips. Those at the Fermi level are averaged over about 0.1 eV, so beside a steep edge they take in its tail.", "The rest of the states lies in shells that aren't named, such as most elements' outer s, or in no orbital, as between the atoms. Most metals' empty p shells aren't projected on, so their neighbours' counts and shares take in part of that weight.", "The d shell of La is wide enough to take in part of the neighbours' states, so its weight in the filled states and at the Fermi level can be too high.", "The f shell of La is empty in the free atom, so its count is mixed in from other states, and its weight in the filled states and at the Fermi level depends much on the projection.", "These states are calculated without spin–orbit coupling, which would split Se 4p."], "structure": {"cell": {"a": 7.41, "b": 4.194, "c": 7.467, "beta": 108.82}, "sites": [["La", "2m", 0.258, 0, 0.7569], ["La", "2n", 0.2591, 0.5, 0.2537], ["Ga", "1a", 0, 0, 0], ["Se", "1f", 0, 0.5, 0.5], ["S", "1e", 0.5, 0.5, 0], ["S", "1g", 0.5, 0, 0.5]], "relaxed_in": "r²SCAN+rVV10", "starting_structure": "a calculated one from the Alexandria database"}, "values": {"filled_shells": {"La 5d": {"electrons_per_atom": 2.0, "centre_eV": -2.75, "lower_mark_eV": null, "upper_mark_eV": -0.4}, "La 4f": {"electrons_per_atom": 0.2, "centre_eV": -2.26, "lower_mark_eV": -4.6, "upper_mark_eV": -0.2}, "Ga 4s": {"electrons_per_atom": 1.2, "centre_eV": -5.54, "lower_mark_eV": -6.0, "upper_mark_eV": -4.2}, "Ga 4p": {"electrons_per_atom": 2.1, "centre_eV": -0.83, "lower_mark_eV": -1.8, "upper_mark_eV": -0.4}, "Se 4p": {"electrons_per_atom": 4.5, "centre_eV": -4.05, "lower_mark_eV": -5.0, "upper_mark_eV": -3.6}, "S 3p": {"electrons_per_atom": 4.5, "centre_eV": -4.41, "lower_mark_eV": -5.0, "upper_mark_eV": -3.8}}, "states_at_the_fermi_level_per_eV_per_atom": 0.5, "mean_states_per_eV_per_atom_in_ranges_from_the_fermi_level": {"−1.5 to 0 eV": 0.58, "−0.3 to 0 eV": 0.38, "0 to 0.3 eV": 0.53, "0 to 1.5 eV": 0.78}, "shares_at_the_fermi_level_percent": {"La 5d": 62, "Ga 4p": 15, "La 4f": 13, "S 3p": 3, "Se 4p": 1, "the rest": 5}, "states_at_the_fermi_level_per_eV_per_atom_of_its_element": {"La 5d": 0.62, "La 4f": 0.13, "Ga 4s": 0.003, "Ga 4p": 0.61, "Se 4p": 0.058, "S 3p": 0.065}}, "ground_state": {"method": "r²SCAN+rVV10", "program": "our DFT code", "energy_above_hull_meV_per_atom": 47, "magnetic_order": "none"}, "notes_on_the_results": {"notes": ["Part of La 5d lies far down, among the s bands, which pull its lower mark down to −8.0 eV, so that isn't given as a value.", "Within 1.5 eV of the Fermi level the density of states, per eV and atom and averaged over about 0.1 eV, is highest (1.44) at the upper end of that range. Unaveraged, it is under 0.002, as in a gap or a very light band, from about −3.18 to −1.43 eV."]}, "run_times": {"this_property": ["Our DFT code, r²SCAN+rVV10 single point with density of states (8 atoms, 225 k-points, 1,600-point k-mesh for the density of states): 44 s on 16 vCPUs (AMD EPYC)."]}}